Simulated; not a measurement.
{"formula": "Co2GaAl", "space_group": "Fm-3m", "property": "shifts of the vibrations at Γ with pressure", "method": {"name": "harmonic modes at Γ, from force constants by displacements in r²SCAN, in cells with 2% less and more volume, with the shape and atoms relaxed, in the same magnetic order", "program": "The DFT code, with our own scripts for the modes and their slopes", "known_error": "In our only test on a metal, Sb, the slope was nearly twice the measured one, while in 14 insulators without moments, half of 62 measured slopes, all under 10 cm⁻¹ per GPa, were met within 0.4."}, "notes": ["A Grüneisen parameter is −d ln ν/d ln V, and a slope is that times the frequency over the bulk modulus, both at zero pressure and 0 K.", "In our tests on 20 non-magnetic metals in r²SCAN, 1.5 times the k-points along each axis changed the highest line's Grüneisen parameter by 3% or less in 18, and by 10 and 14% in the other two.", "The magnetic order lowers the symmetry, and so splits some lines. Their means are given.", "In our tests, two codes' Grüneisen parameters differed by up to 0.15 for lines above 170 cm⁻¹, and mostly by up to 0.4 for those from 90 to 150, and none under 90 was compared.", "The k-points can move a metal's low modes far: in our tests a denser mesh raised one by half in one metal, and made a large imaginary one real in another.", "The remaining notes are on the crystal's structure and ground state.", "r²SCAN puts the magnetic metals Cr, Fe and Co too low in energy beside many of their compounds, so one that has been made can seem unstable, most of all where that element is among its competing phases.", "r²SCAN can give a metal moments that are too large, or that the real one lacks, and can choose the wrong order."], "caution": "Some of these results are doubtful; see the notes after them.", "structure": {"cell": {"a": 5.69}, "sites": [["Co", "8c", 0.25, 0.25, 0.25], ["Ga", "4a", 0, 0, 0], ["Al", "4b", 0.5, 0.5, 0.5]], "relaxed_in": "r²SCAN", "starting_structure": "a calculated one from the Alexandria database"}, "values": {"highest_mode_slope_cm-1_per_GPa": 3.2, "highest_mode_gruneisen_parameter": 1.63, "least_gruneisen_parameter_of_modes_from_50_cm-1": 1.63, "modes": [{"frequency_cm-1": 242, "symmetry": "T2g", "allowed_in": "Raman", "gruneisen_parameter": 2.0, "slope_cm-1_per_GPa": 2.8, "kinetic_energy_and_motion": "Co 100%"}, {"frequency_cm-1": 243, "symmetry": "T1u", "allowed_in": "infrared", "gruneisen_parameter": 1.87, "slope_cm-1_per_GPa": 2.6, "kinetic_energy_and_motion": "Ga 67%, Co 31%"}, {"frequency_cm-1": 343, "symmetry": "T1u", "allowed_in": "infrared", "gruneisen_parameter": 1.63, "slope_cm-1_per_GPa": 3.2, "kinetic_energy_and_motion": "Al 85%"}], "bulk_modulus_GPa": 175}, "ground_state": {"method": "r²SCAN", "program": "dft", "energy_above_hull_meV_per_atom": 2, "magnetic_order": "antiferromagnetic"}, "notes_on_the_results": {"notes": ["If it's really a metal, free electrons largely hide the infrared lines.", "A separate calculation of its harmonic spectrum, by frozen waves, found no imaginary mode at its own wavevectors.", "The remaining notes are on the crystal's structure and ground state.", "In its magnetic order, a distortion strains the crystal by up to 2.2%, which is averaged out in the structure that is given."]}, "run_times": {"this_property": ["r²SCAN relaxation in a fixed cell, 5 runs (8 atoms, 972 k-points, spin-polarised, 1 step): 9 to 12 s each on 16 vCPUs (AMD EPYC), summing to 51 s.", "r²SCAN finite-difference Γ-point phonons with their ground state, 3 runs (8 atoms, 972 k-points, spin-polarised): 7.7 to 11 min each on 16 vCPUs (Intel Xeon), summing to 28 min.", "Together these used 7.7 vCPU-hours."]}}